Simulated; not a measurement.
{"formula": "C10H22O2", "space_group": "P2_1/c", "property": "electric field gradients and quadrupole couplings", "method": {"name": "r²SCAN+rVV10", "program": "dft", "known_error": "In our tests on 74 crystals, 83 quadrupole couplings of various elements lay typically 10% from the measured ones, and within 25% four times in five, though small ones can be far off."}, "notes": ["The gradients are for atoms at rest. Vzz is the tensor's principal value of largest size. A coupling is the size of eQVzz/h, for the isotope's tabulated quadrupole moment Q (Stone, IAEA, INDC(NDS)-0833, 2021). A site's number counts its element's sites in the structure's order.", "Our tests had no ²H. Where water or a CH₃, NH₃ or NH₄ group turns, a measured coupling is an average, and can be far smaller.", "The remaining notes are on the crystal's structure and ground state.", "In a crystal of molecules, the gap in r²SCAN+rVV10 was typically 35 to 45% narrower than by G₀W₀ in our tests."], "caution": "Some of these results are doubtful; see the notes after them.", "structure": {"cell": {"a": 4.669, "b": 5.028, "c": 20.583, "beta": 94.04}, "sites": [["C", "4e", 0.0498, 0.1343, 0.0135], ["C", "4e", 0.2682, 0.1133, 0.0718], ["C", "4e", 0.3105, 0.1294, 0.3188], ["C", "4e", 0.3693, 0.1174, 0.5982], ["C", "4e", 0.4089, 0.6398, 0.8442], ["H", "4e", 0.0258, 0.2697, 0.2525], ["H", "4e", 0.1365, 0.749, 0.4728], ["H", "4e", 0.1424, 0.25, 0.9749], ["H", "4e", 0.1764, -0.0002, 0.1109], ["H", "4e", 0.2185, 0.2445, 0.3577], ["H", "4e", 0.1845, 0.0034, 0.613], ["H", "4e", 0.222, 0.7477, 0.3584], ["H", "4e", 0.4539, 0.5021, 0.558], ["H", "4e", 0.4944, 0.2427, 0.3029], ["H", "4e", 0.4584, 0.0024, 0.559], ["H", "4e", 0.5007, 0.748, 0.3051], ["O", "4e", 0.1003, 0.0939, 0.2657]], "relaxed_in": "r²SCAN+rVV10", "starting_structure": "a measured one from the Crystallography Open Database"}, "values": {"sites": {"C1": {"Vzz_1e21_V_per_m2": -0.25, "asymmetry": 0.06}, "C2": {"Vzz_1e21_V_per_m2": -0.31, "asymmetry": 0.17}, "C3": {"Vzz_1e21_V_per_m2": 3.78, "asymmetry": 0.07}, "C4": {"Vzz_1e21_V_per_m2": -0.36, "asymmetry": 0.49}, "C5": {"Vzz_1e21_V_per_m2": -0.49, "asymmetry": 0.23}, "H1": {"Vzz_1e21_V_per_m2": 3.32, "asymmetry": 0.18, "isotope": "2H", "quadrupole_coupling_size_MHz": 0.229, "highest_NQR_line_MHz": 0.182}, "H2": {"Vzz_1e21_V_per_m2": 2.72, "asymmetry": 0.02, "isotope": "2H", "quadrupole_coupling_size_MHz": 0.188, "highest_NQR_line_MHz": 0.142}, "H3": {"Vzz_1e21_V_per_m2": 2.72, "asymmetry": 0.02, "isotope": "2H", "quadrupole_coupling_size_MHz": 0.188, "highest_NQR_line_MHz": 0.142}, "H4": {"Vzz_1e21_V_per_m2": 2.7, "asymmetry": 0.02, "isotope": "2H", "quadrupole_coupling_size_MHz": 0.187, "highest_NQR_line_MHz": 0.141}, "H5": {"Vzz_1e21_V_per_m2": 2.64, "asymmetry": 0.07, "isotope": "2H", "quadrupole_coupling_size_MHz": 0.182, "highest_NQR_line_MHz": 0.14}, "H6": {"Vzz_1e21_V_per_m2": 2.73, "asymmetry": 0.03, "isotope": "2H", "quadrupole_coupling_size_MHz": 0.189, "highest_NQR_line_MHz": 0.143}, "H7": {"Vzz_1e21_V_per_m2": 2.72, "asymmetry": 0.02, "isotope": "2H", "quadrupole_coupling_size_MHz": 0.188, "highest_NQR_line_MHz": 0.142}, "H8": {"Vzz_1e21_V_per_m2": 2.72, "asymmetry": 0.02, "isotope": "2H", "quadrupole_coupling_size_MHz": 0.188, "highest_NQR_line_MHz": 0.142}, "H9": {"Vzz_1e21_V_per_m2": 2.59, "asymmetry": 0.07, "isotope": "2H", "quadrupole_coupling_size_MHz": 0.179, "highest_NQR_line_MHz": 0.138}, "H10": {"Vzz_1e21_V_per_m2": 2.71, "asymmetry": 0.03, "isotope": "2H", "quadrupole_coupling_size_MHz": 0.188, "highest_NQR_line_MHz": 0.142}, "H11": {"Vzz_1e21_V_per_m2": 2.7, "asymmetry": 0.02, "isotope": "2H", "quadrupole_coupling_size_MHz": 0.186, "highest_NQR_line_MHz": 0.141}, "O": {"Vzz_1e21_V_per_m2": -16.7, "asymmetry": 0.84, "Vzz_axis": "at 89° to the line to its nearest atom, an H", "isotope": "17O", "quadrupole_coupling_size_MHz": 10.3, "highest_NQR_line_MHz": 2.81}}}, "ground_state": {"method": "r²SCAN+rVV10", "program": "dft", "energy_above_hull_meV_per_atom": 69, "magnetic_order": "none"}, "notes_on_the_results": {"notes": ["By Löwdin's projections, O's p orbital along the axis of Vzz holds 1.93 electrons, and the two across it 1.50 each on average. These counts move charge from anions to cations, so they compare only between sites with like neighbours, and to about 0.03 electron. In our tests such counts followed large changes of a gradient, but not always those of about 10%.", "Where the asymmetry is near 1, Vzz's sign and axis say little.", "The remaining notes are on the crystal's structure and ground state.", "Its volume ends 10% smaller than in the measured structure from which it began. The calculation leaves out thermal and zero-point expansion."]}, "run_times": {"this_property": ["r²SCAN+rVV10 single point with electric field gradients (68 atoms, 84 k-points): 23 s on 16 vCPUs (Intel Xeon).", "r²SCAN+rVV10 single point (68 atoms, 84 k-points): 24 s on 16 vCPUs (Intel Xeon).", "Together these used 13 vCPU-minutes."]}}